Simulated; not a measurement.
{"step": "AlH(CH3)2* → Al(CH3)2* + H*", "covered_by": "(Cp)*, 5 in the cell, or 3.1 a nm²", "abbreviations": {"Cp": "cyclopentadienyl, C5H5"}, "face": "RuAl(100)", "about": "Part of a network of reactions for the thermal atomic layer deposition of RuAl on itself. The slab was cut from the crystal at rev-vdW-DF2's lattice (a = 2.993 Å), and is 8.8 Å thick, with its lowest 57% of atoms held and Al outermost. In rev-vdW-DF2 it had the lowest surface energy of 8 endings of 5 low-index faces that aren't polar, each in its smallest cell, at chemical potentials midway between those of the film's equilibria with its two neighbouring solids. In rev-vdW-DF2's tests of this slab with Cl, CO and an adatom, a finer k-mesh than the energies' moved an energy of adsorption by up to 0.02 eV (0.9%), a wider cell (where the site was the same) by 0.02 eV (0.9%), and more held layers by 0.02 eV (1.2%), where the percentages are of those energies' mean size.", "method": "Plane-wave PAW DFT in our DFT code. rev-vdW-DF2 made the structures and vibrations, from starts that learned potentials proposed, and r²SCAN+rVV10, optB88-vdW and RPBE are single points on those structures. optB88-vdW is close kin to rev-vdW-DF2, so their agreement shows little. RPBE has no dispersion, so it binds large fragments too weakly, to the slab and to each other. A star marks what is adsorbed. Energies are electronic, with no zero-point energy unless they say so. PET-MAD ran with D3 dispersion. The slab is Al72Ru54, with its lowest 72 atoms held, in a cell of 1.61 nm² by 27.5 Å, with a dipole correction. Its k-mesh is 2×2 shifted for structures and 3×3 for energies, which are extrapolated from a Gaussian smearing of 0.2 eV. Each energy had a search for lower electronic states. rev-vdW-DF2's also tested for a magnet, and the other methods have spin only where it found one. In a bond or a structure the slab's atoms are marked (s) and the layer's (l), and z is from the slab's highest atom under the layer alone. Atoms count as bonded within 1.22 times the sum of their covalent radii plus 0.1 Å, and hollows of different stacking aren't told apart. Wavenumbers are with the slab held still, so by the reduced mass the stretch of a bond to one of its atoms is too low, by up to about half where that atom is much the lighter. The layer is held still too, so the stretch of a heavy atom's bond to one of its light atoms can be several times too low. The layer's copies are spectators, and whatever the equation names is added to them. Every structure has that same count, which stay whole on the slab but are arranged anew, and its energy is taken against the layer alone, as its own search arranged it, which needn't be the lowest way. What is added can squeeze the spectators into the rest of a small cell, which can cost more than on a wide face at this coverage. Only a metal atom that is added, bare or in a complex, may bond to spectators, and not if one of its ligands is their like. Any other bond to one counts as another species, and so as another step. Whether such a layer would form, or last at a process's temperature, isn't tested here. Each reactant and product is at its lowest found, in a cell of its own with the whole layer. But AlH(CH3)2* was sought by landing the free molecule, so a lower form may lie behind a barrier. A path may pass through such a form, and the values still count from the given one.", "the_layer_alone_in_rev-vdW-DF2": {"copies_by_their_bonds": {"C to 1 Al": 3, "C to 1 Al (×2)": 2}}, "search": "The learned potential PET-MAD began 18 scans and 40 guesses with the bonds half made, tried tops in 64 further arrangements of the spectators, and refined the lowest. DFT tried 1 of its lowest paths, and a lower one may exist. Moves between sites, of the spectators too, are taken to be faster than the step.", "known_errors": ["Against 15 barriers of small molecules on Ru, Rh, Ir and NiAl, derived from measurements (three are those of functionals that match molecular beams, one of them RPBE), the mean absolute error was 0.41 eV (46% of the mean size) in rev-vdW-DF2, 0.50 (55%) in r²SCAN+rVV10, 0.35 (39%) in optB88-vdW and 0.16 (18%) in RPBE. On average rev-vdW-DF2 put the 7 from the gas 0.56 eV (77%) too low, the 5 splittings on the surface 0.29 eV (31%) too low and the 3 recombinations 0.28 eV (22%) too high. In rev-vdW-DF2, 29 differences between them of over 0.2 eV (0.87 on average) were 58% off, and 86% had the right sign. So rev-vdW-DF2 missed our pass mark (0.2 eV and 25%, with differences under 50% off and 85% right in sign). RPBE met it. Trends between faces are barely tested. No measured case had a halogen, a precursor or a large ligand, or was on Mo or a silicide.", "In all 26 whole reactions that were checked against tabulated enthalpies (of metal halides, carbonyls and RuO₄), all four methods put the way from the gaseous precursor to the film too far uphill, by a mean 1.6 to 1.9 eV a molecule (47% to 57% of the mean size). Their spread doesn't show this error, and how it's shared among the steps is unknown.", "That check is of clean faces. Among spectators only two values were checked, water's binding among O on Ru and CO's barrier to burning among O on Rh (with 0.44 of a layer, against the measured 0.5), and the mean absolute error was 0.18 eV (20% of the mean size) in rev-vdW-DF2, 0.33 (37%) in r²SCAN+rVV10, 0.18 (21%) in optB88-vdW and 0.27 (30%) in RPBE. These are too few for a pass.", "A lower arrangement may exist. A fragment that is no step's reactant has seldom had such a start.", "Of 161 random states and tops on covered faces, a search twice as long from another seed found one lower by over 0.1 eV for 29 (18%), by 1.12 eV at most, and only a higher one for 25. It found one for 1 of the 2 that had none.", "In 14 random cases with no spin in the narrower cells, VASP's r²SCAN+rVV10 gave the saddles' heights over their two ends within 0.008 eV of this program's on average (1.0% of their mean size), and 0.04 eV at worst."], "outcome": "The top is a saddle that was converged on DFT's forces, with a negative curvature along its mode. DFT relaxations from its two sides gave the structures before and after it. Those could stop at 0.05 eV/Å, so either may be a shelf and no true minimum.", "top_above_the_reactants_eV": {"covered": {"rev-vdW-DF2": 0.92, "r²SCAN+rVV10": 0.86, "optB88-vdW": 1.05, "RPBE": 1.12, "range": "0.26 eV, 26% of their mean size (0.19 eV without RPBE)"}, "clean": {"rev-vdW-DF2": 1.08, "r²SCAN+rVV10": 1.28, "optB88-vdW": 1.05, "RPBE": 1.0}}, "top_above_the_free_molecule_eV": {"covered": {"rev-vdW-DF2": -0.07, "r²SCAN+rVV10": -0.28, "optB88-vdW": -0.1, "RPBE": 1.01, "range": "1.29 eV, 353% of their mean size (0.21 eV without RPBE)", "signs": "differ, but only by RPBE's"}, "clean": {"rev-vdW-DF2": -0.91, "r²SCAN+rVV10": -0.96, "optB88-vdW": -0.92, "RPBE": -0.28}}, "top_above_the_products_eV": {"covered": {"rev-vdW-DF2": 0.98, "r²SCAN+rVV10": 0.88, "optB88-vdW": 1.05, "RPBE": 1.2, "range": "0.32 eV, 31% of their mean size (0.17 eV without RPBE)"}, "clean": {"rev-vdW-DF2": 0.23, "r²SCAN+rVV10": 0.22, "optB88-vdW": 0.24, "RPBE": 0.24}}, "reaction_energy_eV": {"covered": {"rev-vdW-DF2": -0.06, "r²SCAN+rVV10": -0.02, "optB88-vdW": 0.0, "RPBE": -0.08, "range": "0.08 eV, of values near zero (0.06 eV without RPBE)", "signs": "too near zero to tell"}, "clean": {"rev-vdW-DF2": 0.85, "r²SCAN+rVV10": 1.06, "optB88-vdW": 0.81, "RPBE": 0.76}}, "rise_of_the_top_from_the_clean_face_eV": {"rev-vdW-DF2": 0.83, "r²SCAN+rVV10": 0.67, "optB88-vdW": 0.82, "RPBE": 1.3, "range": "0.63 eV, 70% of their mean size (0.16 eV without RPBE)", "signs": "agree"}, "rates": {"about": "By transition-state theory, at kT/h over the highest in free energy of the top and the two sides, with no tunnelling, diffusion or count of equivalent paths. Where two fragments meet, a constant is per site, and is to be multiplied by both coverages. The adsorbate's atoms vibrate harmonically on a rigid slab, with imaginary modes and those under 50 cm⁻¹ raised to that, which understates the entropy of what is loosely bound. They leave out the layer's own vibrations and the entropy of its arrangements.", "°C": [200, 300, 400], "forward": {"rev-vdW-DF2_zero_point_change_to_the_top_eV": -0.05, "rev-vdW-DF2_prefactor_over_the_top_at_300_°C_per_s": "6.7e+11", "log10_rate_constant_per_s": {"rev-vdW-DF2": [2.5, 4.2, 5.3], "r²SCAN+rVV10": [3.2, 4.7, 5.8], "optB88-vdW": [1.1, 3.0, 4.3], "RPBE": [0.4, 2.4, 3.8], "range": [2.8, 2.3, 2.0], "range_without_RPBE": [2.1, 1.7, 1.5]}}, "backward": {"rev-vdW-DF2_zero_point_change_to_the_top_eV": -0.04, "rev-vdW-DF2_prefactor_over_the_top_at_300_°C_per_s": "2.9e+11", "log10_rate_constant_per_s": {"rev-vdW-DF2": [1.4, 3.2, 4.4], "r²SCAN+rVV10": [2.5, 4.0, 5.2], "optB88-vdW": [0.7, 2.6, 3.9], "RPBE": [-1.0, 1.2, 2.7], "range": [3.5, 2.8, 2.5], "range_without_RPBE": [1.8, 1.4, 1.3]}}, "from_the_gas": {"about": "Of an ideal gas that is trapped at every collision, and then either leaves or takes this step, on 15 sites a nm². It assumes a free way to where the path begins, which may be a ready hole in the layer, so the real chance may be orders of magnitude lower.", "collisions_per_site_and_s_at_10_Pa": [11000.0, 9600.0, 8900.0], "log10_chance_per_collision_if_the_way_in_is_free": {"rev-vdW-DF2": [-6.2, -6.2, -6.2], "r²SCAN+rVV10": [-4.0, -4.4, -4.7], "optB88-vdW": [-6.0, -6.0, -6.0], "RPBE": [-17.8, -15.8, -14.4], "range": [13.8, 11.4, 9.7], "range_without_RPBE": [2.2, 1.8, 1.5]}}}, "in_rev-vdW-DF2": {"apart": {"AlH(CH3)2*": "H to 1 Al; Al to a spectator's C", "Al(CH3)2*": "it lies clear of the slab; Al to a spectator's C (×2)", "H*": "H to 1 Al"}, "along_the_path": {"before": {"eV_against_the_top_on_the_structures_mesh": -0.76, "parting_Al1–H10_Å": 1.8, "bonded": "Al to 4 Al and 1 Ru; C to 1 Al (×2); H to 1 Al; Al to a spectator's C (×2)"}, "top": {"eV_against_the_top_on_the_structures_mesh": 0.0, "parting_Al1–H10_Å": 3.37, "bonded": "Al to 4 Al and 1 Ru; C to 1 Al (×2); H to 1 Al; Al to a spectator's C"}, "after": {"eV_against_the_top_on_the_structures_mesh": -0.03, "parting_Al1–H10_Å": 3.73, "bonded": "Al to 4 Al and 1 Ru; C to 1 Al (×2); H to 2 Al; Al to a spectator's C"}}, "at_the_top": {"bonds_to_the_slab_Å": {"Al1–Al(s)": [2.59, 2.68, 2.9, 3.05], "Al1–Ru(s)": [2.65], "C2–Al(s)": [2.23], "C6–Al(s)": [2.44], "H10–Al(s)": [1.71]}, "own_bonds_Å": {"Al1–C2": 2.12, "Al1–C6": 2.06}, "bader_charge_e": -0.37, "bader_charges_e": {"Al1": 2.06, "C2": -0.9, "C6": -0.79}, "work_function_eV": {"the_layer_alone": 4.07, "with_it": 3.92}, "wavenumbers_cm-1": "218i 153 175 193 205 215 233 256 309 349 436 507 528 592 630 632 658 1192 1210 1372 1384 1390 1398 1402 2888 2906 2940 2960 3017 3025", "to_the_nearest_spectators_Å": ["Al1–C(l) 2.15", "H7–H(l) 2.02", "H8–H(l) 2.02"], "structure_Å": "Al1 0.00 0.00 1.50; C2 -0.26 2.03 2.08; H3 0.36 1.88 2.98; H4 0.01 3.05 1.75; H5 -1.31 2.09 2.40; C6 1.86 -0.43 2.28; H7 2.87 -0.12 1.93; H8 1.93 -1.51 2.49; H9 1.77 0.10 3.24; H10 -1.13 -3.16 1.20; Ru(s) -0.16 -0.29 -1.13; Al(s) -0.12 2.00 -0.15; Al(s) 2.09 -0.30 -0.15; Al(s) -2.38 -0.26 -0.14; Al(s) -0.23 -2.57 -0.13; C(l) -1.20 -0.89 3.04; H(l) 4.48 -1.08 2.65; H(l) 1.75 -3.41 3.15"}}, "notes": ["AlH(CH3)2* is bound differently on the clean face (Al to 4 Al and 1 Ru; C to 1 Al; H to 1 Al), so the two faces' values are of unlike states.", "Al(CH3)2* is bound differently on the clean face (Al to 4 Al and 1 Ru; C to 1 Al), so the two faces' values are of unlike states.", "Some of the clean face's values are from a cell of another width."], "doubts": ["The barrier to getting through the layer from the gas has no estimate here, and may be what limits this step.", "Some of these results are doubtful; see the notes after them."], "notes_on_the_results": {"doubts": ["In rev-vdW-DF2 1 of 5 starts of AlH(CH3)2* didn't stay as they were. The lowest of those bonded to a spectator, or changed or pushed off one, 0.26 eV below the given state, which may be short-lived.", "In rev-vdW-DF2 1 of 4 starts of Al(CH3)2* didn't stay as they were. The lowest of those bonded to a spectator, or changed or pushed off one, 0.28 eV above the given state."]}, "run_times": ["a search for a fragment's layers with the learned potential PET-MAD (226 atoms): 6,252 s on 16 vCPUs (AMD EPYC).", "anneals by molecular dynamics, and relaxations with a learned potential, and not DFT (176 atoms): 105 s on one shared H100.", "relaxations with a learned potential, and not DFT (176 atoms): 4 s on one shared H100.", "rev-vdW-DF2 relaxation of a slab in our DFT code, 4 runs (176 atoms): 517 to 1,023 s each on 16 vCPUs (AMD EPYC).", "rev-vdW-DF2 single point on a slab in our DFT code, with a search for lower electronic states, 2 runs (176 atoms): 47 to 567 s each on 16 vCPUs (AMD EPYC).", "a search for a fragment's poses with the learned potential PET-MAD (136 atoms): 1,390 s on 16 vCPUs (Intel Xeon).", "a search for a step's saddles with the learned potential PET-MAD, 2 runs (136 to 186 atoms): 1,765 to 4,084 s each on 16 vCPUs (AMD EPYC, Intel Xeon).", "a search for a fragment's poses among spectators with the learned potential PET-MAD (186 atoms): 2,915 s on 16 vCPUs (AMD EPYC).", "rev-vdW-DF2 search for a saddle and its ends in our DFT code, with the learned potential PET-MAD choosing the steps (186 atoms): 739 s on 16 vCPUs (AMD EPYC).", "r²SCAN+rVV10 single point on a slab in our DFT code, with a search for lower electronic states, 2 runs (176 to 186 atoms): 374 to 472 s each on 16 vCPUs (AMD EPYC, Intel Xeon).", "optB88-vdW single point on a slab in our DFT code, with a search for lower electronic states, 2 runs (176 to 186 atoms): 83 to 126 s each on 16 vCPUs (AMD EPYC).", "RPBE single point on a slab in our DFT code, with a search for lower electronic states, 2 runs (176 to 186 atoms): 67 to 84 s each on 16 vCPUs (AMD EPYC).", "a run of our DFT code that needed more memory (186 atoms): 293 s on 16 vCPUs (AMD EPYC).", "rev-vdW-DF2 single point on a slab in our DFT code, with a search for lower electronic states (186 atoms): 174 s on 32 vCPUs (AMD EPYC).", "rev-vdW-DF2 force constants of an adsorbate by finite differences in our DFT code, 2 runs (186 atoms): 937 to 957 s each on 16 vCPUs (AMD EPYC)."]}